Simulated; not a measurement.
{"formula": "La2RhPd3P4", "space_group": "P-4m2", "property": "Bader charges", "method": {"name": "r²SCAN, with Bader's analysis of the density", "program": "our DFT code", "known_error": "In our tests on over 100 crystals, our DFT code's and VASP's mean charges of an element differed by 0.01 e in the median, and by about 0.3 e at most, in perchlorates, where our DFT code's match a calculation with all the electrons."}, "notes": ["Sites are numbered by element in the order of the structure's list, and are given only where an element's atoms differ by 0.05 e or more.", "A Bader charge is not an oxidation state: in a salt it's usually smaller, and in an alloy it also counts how the atoms share the space.", "Our own script averages the atoms' charges, and gives any maximum of the density on a bond between two like atoms of a non-metal or metalloid to those atoms.", "Electrons between the atoms, as in an electride, count as an atom's unless the density has a maximum there."], "values": {"mean_charges_e": {"La": 1.64, "Rh": -0.33, "Pd": -0.34, "P": -0.48}, "charges_of_unlike_sites_e": {"Pd1": -0.28, "Pd2": -0.37, "P1": -0.4, "P2": -0.4, "P3": -0.56}, "mean_basin_volumes_Å3": {"La": 20.3, "Rh": 17.8, "Pd": 17.1, "P": 17.0}}, "structure": {"cell": {"a": 4.302, "c": 9.606}, "sites": [["La", "2g", 0, 0.5, 0.2545], ["Rh", "1a", 0, 0, 0], ["Pd", "1b", 0.5, 0.5, 0], ["Pd", "2g", 0, 0.5, 0.6158], ["P", "1c", 0.5, 0.5, 0.5], ["P", "1d", 0, 0, 0.5], ["P", "2g", 0, 0.5, 0.8709]], "relaxed_in": "r²SCAN", "starting_structure": "a calculated one from the Alexandria database"}, "ground_state": {"method": "r²SCAN", "program": "our DFT code", "energy_above_hull_meV_per_atom": 96, "magnetic_order": "none"}, "run_times": {"this_property": ["Our DFT code, r²SCAN single point with Bader charges (10 atoms, 486 k-points): 35 s on 4 vCPUs (AMD EPYC)."]}}